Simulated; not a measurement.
{"material": "amorphous TiO₂ on 4H-SiC", "family": "amorphous insulators on GaN and silicon carbide", "design": {"channel": "4H-SiC", "host": "Ti", "guest": null, "share": 0.3, "nitrogen": 0}, "what": "one cell of amorphous TiO₂", "formula": "Ti35O70", "method": "Quenched from the melt with the learned potential PET-MAD, which also gave the vibrations, and relaxed with its cell in r²SCAN (our DFT code). The gap with vibrations is from one snapshot, so its difference from the gap at rest is noisy. A gap is at Γ. It passes over one filled level for every 20 anions, and up to as many empty ones that are spread over fewer than ten atoms. The number of empty levels that are passed over is 0 in r²SCAN, 0 in HSE06, and in dielectric-dependent PBE0 0 at rest and 2 in the snapshot. So those four gaps may not all end on the same level. With no empty level passed over in each, and the same filled ones, the gaps would be 3.31, 4.49, 5.00 and 4.63 eV. Our DFT code is version 0.2.0, and VASP is version 6.6.1, in our patched build r10. PET-MAD gives forces in two ways, as the gradient of its energy and by a quicker direct prediction, which needn't agree with it. This cell was quenched with the gradient, and the glasses in the method's own check against measurements with the direct forces. The optical permittivity is from r²SCAN in VASP.", "check_against_measurements": {"summary": "Barriers for holes were compared with 18 photoemission values from three groups, mostly of simple oxides on GaN. A change of insulator within one group's values was 0.63 eV off, against 1.03 eV for predicting no change, but among the metal oxides alone it was hardly better than predicting no change. Barriers for electrons failed the same check (1.6 eV off, no better than no change), and oxynitrides, the interface's own dipole and the other properties are unchecked.", "properties": {"barrier for holes": {"bar": "missed, with an error in a change of 0.63 eV, where 0.5 was allowed and predicting no change gives 1.03", "least_change_taken_as_resolved": "0.65 eV"}}, "failed": {"barrier for electrons": "an error in a change of 1.63 eV, against a bar of 0.50 and 1.60 for predicting no change"}}, "known_limit": "Against 12 measured cases on GaN and SiC, ten of this method's conduction edges were within about 0.8 eV, as often high as low. MgO's was about 3 eV too low, and that of an oxide of Al and Ti 1.5 eV too high. So a change in the barrier for electrons between insulators was no better than predicting none.", "caveats": ["By our own rule, a cell is partly crystallised if its cations' strongest Bragg peak is over half a perfect crystal's. Glassy ones have 0.15 to 0.4 of it, and some lie between.", "The hybrid's gaps of these glasses can miss those of real films by about 2 eV either way. Silica's is 9.9 eV against a measured 8.9 (Afanas'ev and Stesmans, 2000), and MgO's barriers on GaN are 2.3 eV for holes and 0.1 for electrons, against a measured 1.2 and 2.8 (Supardan and colleagues, 2019)."], "quench_ps": 14.1, "partly_crystallised": false, "density_g_cm3": 3.235, "optical_permittivity_zz": 4.469, "gap_ev": {"r2scan": 3.305, "hse06": 4.487, "dielectric_dependent_pbe0": 5.003, "dielectric_dependent_pbe0_with_vibrations": 4.861}, "cations": {"Ti": {"anions_around": 5.114, "median_bond_angstrom": 1.889}}, "largest_force_left_ev_angstrom": 0.032, "structure_from_learned_potential": {"lattice_angstrom": [[11.308, 0.0, 0.0], [0.0, 11.308, 0.0], [0.0, 0.0, 11.308]], "sites_fractional": [["Ti", 0.4724, 0.014, 0.1657], ["O", 0.2013, 0.1387, 0.852], ["Ti", 0.1652, 0.3643, 0.4379], ["Ti", 0.1678, 0.7517, 0.1785], ["Ti", 0.9313, 0.6516, 0.1504], ["O", 0.9322, 0.0763, 0.1599], ["O", 0.6862, 0.4721, 0.264], ["Ti", 0.4403, 0.3713, 0.4681], ["Ti", 0.242, 0.5727, 0.5966], ["O", 0.5452, 0.5411, 0.7165], ["Ti", 0.332, 0.5139, 0.1117], ["O", 0.103, 0.3545, 0.2884], ["O", 0.5635, 0.9504, 0.2808], ["O", 0.2828, 0.9547, 0.4912], ["O", 0.0239, 0.7493, 0.0619], ["O", 0.298, 0.6462, 0.2096], ["O", 0.4254, 0.7521, 0.8554], ["Ti", 0.4267, 0.9624, 0.421], ["O", 0.1342, 0.5275, 0.4536], ["O", 0.7664, 0.9126, 0.6274], ["O", 0.888, 0.5667, 0.4042], ["Ti", 0.0642, 0.3929, 0.1391], ["O", 0.2991, 0.4209, 0.5461], ["Ti", 0.1916, 0.5205, 0.8828], ["Ti", 0.0831, 0.2362, 0.8886], ["O", 0.8414, 0.7507, 0.2409], ["Ti", 0.8221, 0.085, 0.2751], ["O", 0.4383, 0.9966, 0.7314], ["O", 0.0514, 0.2549, 0.0498], ["O", 0.7829, 0.0969, 0.9182], ["O", 0.0194, 0.0085, 0.9734], ["O", 0.0256, 0.8282, 0.8044], ["O", 0.06, 0.6574, 0.2623], ["O", 0.3405, 0.3726, 0.1725], ["Ti", 0.8517, 0.9971, 0.0159], ["O", 0.1526, 0.3742, 0.845], ["O", 0.5246, 0.2999, 0.5912], ["Ti", 0.5093, 0.6896, 0.5038], ["Ti", 0.9601, 0.1606, 0.5311], ["O", 0.7873, 0.625, 0.0514], ["O", 0.1068, 0.046, 0.3057], ["O", 0.4995, 0.1771, 0.1543], ["Ti", 0.6454, 0.5515, 0.1004], ["Ti", 0.3536, 0.2257, 0.2395], ["O", 0.3489, 0.6673, 0.5435], ["Ti", 0.6221, 0.9119, 0.702], ["O", 0.2402, 0.1629, 0.1448], ["O", 0.2916, 0.5667, 0.7558], ["Ti", 0.457, 0.7224, 0.2234], ["O", 0.4178, 0.8425, 0.1256], ["O", 0.7976, 0.9414, 0.3803], ["O", 0.7456, 0.965, 0.1529], ["O", 0.5092, 0.3128, 0.3304], ["Ti", 0.7166, 0.8453, 0.2588], ["Ti", 0.5053, 0.1382, 0.6714], ["O", 0.8982, 0.1692, 0.3869], ["O", 0.3692, 0.0478, 0.2873], ["O", 0.1665, 0.9229, 0.1102], ["O", 0.9385, 0.4834, 0.1423], ["O", 0.0605, 0.5944, 0.8377], ["Ti", 0.8814, 0.8835, 0.5193], ["O", 0.499, 0.0629, 0.5144], ["O", 0.4191, 0.0087, 0.9894], ["O", 0.369, 0.5145, 0.9522], ["Ti", 0.743, 0.7201, 0.9112], ["Ti", 0.015, 0.651, 0.4529], ["O", 0.0964, 0.6562, 0.6139], ["O", 0.7288, 0.2073, 0.2294], ["O", 0.6456, 0.0873, 0.7248], ["O", 0.2413, 0.9205, 0.8743], ["O", 0.4525, 0.7812, 0.3777], ["Ti", 0.1069, 0.0683, 0.1441], ["O", 0.596, 0.6149, 0.9455], ["Ti", 0.0981, 0.8661, 0.9452], ["Ti", 0.4622, 0.5985, 0.8442], ["O", 0.0026, 0.0003, 0.5392], ["Ti", 0.7903, 0.1911, 0.7783], ["O", 0.4247, 0.2049, 0.7948], ["Ti", 0.7287, 0.5411, 0.4102], ["O", 0.83, 0.6585, 0.7985], ["O", 0.8285, 0.8482, 0.9654], ["O", 0.2324, 0.7388, 0.0054], ["Ti", 0.3506, 0.0728, 0.8524], ["O", 0.5421, 0.8089, 0.6003], ["O", 0.1682, 0.4964, 0.0585], ["Ti", 0.6296, 0.4148, 0.6597], ["O", 0.6186, 0.7281, 0.1887], ["O", 0.3035, 0.2727, 0.3919], ["O", 0.9012, 0.7295, 0.5778], ["O", 0.9453, 0.2288, 0.8102], ["O", 0.8334, 0.173, 0.6219], ["O", 0.2136, 0.8322, 0.3078], ["O", 0.5167, 0.5124, 0.469], ["Ti", 0.1418, 0.9309, 0.4106], ["O", 0.7023, 0.3274, 0.7724], ["O", 0.6249, 0.3957, 0.066], ["Ti", 0.3516, 0.841, 0.964], ["O", 0.734, 0.4541, 0.5495], ["O", 0.6656, 0.6863, 0.4274], ["O", 0.4855, 0.5672, 0.158], ["Ti", 0.9796, 0.6945, 0.7349], ["O", 0.0198, 0.8151, 0.4228], ["O", 0.6445, 0.8296, 0.8294], ["Ti", 0.6177, 0.3147, 0.207], ["O", 0.075, 0.2762, 0.5344]]}, "structure_after_r2scan": {"lattice_angstrom": [[11.643, -0.251, -0.101], [-0.251, 10.995, -0.065], [-0.101, -0.065, 11.214]], "sites_fractional": [["Ti", 0.4676, 0.0104, 0.1528], ["O", 0.1905, 0.1517, 0.8369], ["Ti", 0.1697, 0.3601, 0.4455], ["Ti", 0.1722, 0.747, 0.1838], ["Ti", 0.9328, 0.6387, 0.1543], ["O", 0.9353, 0.0977, 0.1526], ["O", 0.6827, 0.4703, 0.2681], ["Ti", 0.4342, 0.3688, 0.4711], ["Ti", 0.2434, 0.5864, 0.5975], ["O", 0.538, 0.5322, 0.7222], ["Ti", 0.3347, 0.5165, 0.1177], ["O", 0.1071, 0.3473, 0.2944], ["O", 0.5723, 0.9378, 0.2353], ["O", 0.259, 0.9761, 0.5024], ["O", 0.0282, 0.7316, 0.0649], ["O", 0.3065, 0.6563, 0.2126], ["O", 0.4333, 0.7607, 0.852], ["Ti", 0.3913, 0.9539, 0.4274], ["O", 0.1333, 0.5244, 0.4604], ["O", 0.7952, 0.9091, 0.6382], ["O", 0.8898, 0.5545, 0.4006], ["Ti", 0.076, 0.3931, 0.1446], ["O", 0.3003, 0.4302, 0.5474], ["Ti", 0.1932, 0.5534, 0.8924], ["Ti", 0.0856, 0.2536, 0.8846], ["O", 0.844, 0.7416, 0.2437], ["Ti", 0.8286, 0.0919, 0.2687], ["O", 0.3871, 0.007, 0.7197], ["O", 0.0737, 0.2533, 0.0494], ["O", 0.7896, 0.0806, 0.9063], ["O", 0.0252, 0.0045, 0.9793], ["O", 0.0135, 0.8405, 0.797], ["O", 0.0626, 0.6518, 0.2693], ["O", 0.328, 0.3719, 0.1815], ["Ti", 0.8637, 0.9942, 0.0146], ["O", 0.1539, 0.3969, 0.8538], ["O", 0.5173, 0.2945, 0.5917], ["Ti", 0.5115, 0.6907, 0.5], ["Ti", 0.9564, 0.1654, 0.5338], ["O", 0.7882, 0.6073, 0.0544], ["O", 0.0994, 0.0488, 0.2989], ["O", 0.4922, 0.1813, 0.1503], ["Ti", 0.6415, 0.5494, 0.1017], ["Ti", 0.3549, 0.2215, 0.2431], ["O", 0.3543, 0.6825, 0.5448], ["Ti", 0.6563, 0.8999, 0.705], ["O", 0.2484, 0.149, 0.1397], ["O", 0.288, 0.5838, 0.7587], ["Ti", 0.4703, 0.7352, 0.2176], ["O", 0.4091, 0.8374, 0.1109], ["O", 0.799, 0.9438, 0.3821], ["O", 0.7686, 0.9592, 0.1533], ["O", 0.5022, 0.3108, 0.3325], ["Ti", 0.7263, 0.8383, 0.2568], ["Ti", 0.4924, 0.1236, 0.6712], ["O", 0.8989, 0.1824, 0.3886], ["O", 0.3763, 0.0395, 0.287], ["O", 0.1639, 0.912, 0.1106], ["O", 0.9459, 0.469, 0.1401], ["O", 0.0636, 0.6132, 0.8386], ["Ti", 0.8859, 0.879, 0.5117], ["O", 0.4856, 0.0499, 0.5111], ["O", 0.4101, 0.0118, 0.9792], ["O", 0.3689, 0.5216, 0.9565], ["Ti", 0.7533, 0.7086, 0.9137], ["Ti", 0.0166, 0.6455, 0.4505], ["O", 0.101, 0.6699, 0.611], ["O", 0.7218, 0.1999, 0.2306], ["O", 0.6278, 0.0671, 0.7228], ["O", 0.2267, 0.9208, 0.8738], ["O", 0.4582, 0.792, 0.3768], ["Ti", 0.1079, 0.0682, 0.1353], ["O", 0.5969, 0.6112, 0.9477], ["Ti", 0.0951, 0.8534, 0.9429], ["Ti", 0.4634, 0.6009, 0.8475], ["O", 0.0022, 0.0053, 0.5333], ["Ti", 0.7966, 0.1958, 0.7837], ["O", 0.4328, 0.2099, 0.8], ["Ti", 0.7328, 0.5454, 0.4107], ["O", 0.8343, 0.6502, 0.7966], ["O", 0.8458, 0.8356, 0.9738], ["O", 0.2279, 0.728, 0.9898], ["Ti", 0.3349, 0.0893, 0.848], ["O", 0.5621, 0.7989, 0.6109], ["O", 0.1723, 0.5098, 0.0701], ["Ti", 0.624, 0.41, 0.6651], ["O", 0.6262, 0.7238, 0.176], ["O", 0.3022, 0.2655, 0.3984], ["O", 0.9021, 0.7183, 0.5694], ["O", 0.939, 0.2548, 0.823], ["O", 0.8346, 0.1677, 0.6296], ["O", 0.2132, 0.8368, 0.318], ["O", 0.5071, 0.5186, 0.469], ["Ti", 0.1297, 0.9399, 0.4107], ["O", 0.6998, 0.3244, 0.7743], ["O", 0.613, 0.3878, 0.0698], ["Ti", 0.3453, 0.8439, 0.9504], ["O", 0.72, 0.4594, 0.5503], ["O", 0.667, 0.6926, 0.4189], ["O", 0.4853, 0.5686, 0.1675], ["Ti", 0.9775, 0.6987, 0.7284], ["O", 0.0138, 0.8153, 0.4169], ["O", 0.6612, 0.8222, 0.8403], ["Ti", 0.6117, 0.3072, 0.2105], ["O", 0.0793, 0.2746, 0.5467]]}, "run_times": ["r²SCAN and HSE06 on the channel's crystal in our DFT code (8 atoms): 8 s on 16 vCPUs (Intel Xeon).", "melt and quench of the insulator on the channel with PET-MAD, 10 runs (276 atoms): 699 to 2,722 s each on 16 vCPUs (AMD EPYC, Intel Xeon).", "r²SCAN relaxation of the stack in our DFT code, 10 runs (372 atoms): 175 to 403 s each on 16 vCPUs (AMD EPYC, Intel Xeon).", "melt, quench and vibrations of the glass with PET-MAD, on its energy's gradient, 6 runs (105 atoms): 2,261 to 3,244 s each on 4 vCPUs (Intel Xeon).", "r²SCAN relaxation of the glass in our DFT code, 6 runs (105 atoms): 160 to 539 s each on 16 vCPUs (AMD EPYC).", "levels of the glass in our DFT code, once with HSE06 and twice with dielectric-dependent PBE0, 6 runs (105 atoms): 272 to 1,364 s each on 16 vCPUs (AMD EPYC, Intel Xeon)."]}